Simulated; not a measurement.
{"formula": "MnNi2Pt8", "space_group": "C2/m", "property": "magnetic ground state among collinear orders", "method": {"name": "r²SCAN", "program": "dft", "known_error": "On metals of V to Ni other than oxides and halides in our tests, it told rightly whether a magnet has a net moment or is an antiferromagnet in 82 of 96, made strong magnets' net moments 14% too large on average, and gave moments to 13 of 22 that have no magnetic order. Its competing phases and elements may have used any of our builds. Put on one zero, their energies agreed within 0.13 meV per atom in nine of ten, but about one magnetic run in fifty ended in another state."}, "notes": ["The moments are spins alone, and a site's is that within a sphere whose radius is about 0.4 of its atom's shortest bond.", "A label such as Pt1 counts that element's sites, in the structure's order.", "The values with spin–orbit coupling rest on a further run, with no atom moved and the spins started along c. All the others leave it out.", "Moments that are too large can reverse the polarisation's sign, as they do in iron.", "In our tests r²SCAN made most magnetic metals' net moments too large, a few by over half. A weak moment can be several times too large, and even a large one may not be real."], "caution": "Some of these results are doubtful; see the notes after them.", "structure": {"cell": {"a": 13.909, "b": 3.884, "c": 6.154, "beta": 106.43}, "sites": [["Mn", "2a", 0, 0, 0], ["Ni", "4i", 0.2749, 0, 0.3634], ["Pt", "4i", 0.0986, 0, 0.4551], ["Pt", "4i", 0.1816, 0, 0.9208], ["Pt", "4i", 0.3589, 0, 0.8047], ["Pt", "4i", 0.4534, 0, 0.2734]], "relaxed_in": "r²SCAN", "starting_structure": "a calculated one from the Alexandria database"}, "values": {"magnetic_order": "ferromagnetic", "kind_of_order_is_decided_in_this_method": true, "net_moment_μB_per_formula_unit": 8.28, "magnetisation_T": 0.61, "site_moments_μB": {"Mn": 4.04, "Ni": 1.08, "Pt1": 0.3, "Pt2": 0.24, "Pt3": 0.32, "Pt4": 0.26}, "spin_polarisation_at_fermi_level_percent": -15, "with_spin_orbit": {"sizes_of_spin_moments_μB": {"Mn": 4.02, "Ni": 1.03, "Pt": 0.26}, "net_spin_moment_μB_per_formula_unit": 8.04}, "without_it_on_the_same_k_points": {"sizes_of_spin_moments_μB": {"Mn": 4.05, "Ni": 1.07, "Pt": 0.28}, "net_spin_moment_μB_per_formula_unit": 8.28}, "list_of_orders": [{"order": "parallel spins", "energy_meV_per_magnetic_atom": 0}, {"order": "spins opposed in none of the Mn–Mn pairs at 3.88 Å, half at 6.15 Å and none at 7.22 Å", "energy_meV_per_magnetic_atom": 14.4}, {"order": "parallel spins on Mn with Ni opposed", "energy_meV_per_magnetic_atom": 24}, {"order": "spins opposed in none of the Mn–Mn pairs at 3.88 Å, all at 6.15 Å and all at 7.22 Å", "energy_meV_per_magnetic_atom": 27}, {"order": "spins opposed in all of the Mn–Mn pairs at 3.88 Å, all at 6.15 Å and half at 7.22 Å", "energy_meV_per_magnetic_atom": 32}]}, "ground_state": {"method": "r²SCAN", "program": "dft", "energy_above_hull_meV_per_atom": 39}, "notes_on_the_results": {"notes": ["By their coarse meshes of k-points, the list's energies can be several meV off.", "The polarisation is averaged over about 0.1 eV, and is negative since it favours the minority spin.", "This is the lowest state found from eight collinear starts. The list's distances and energies, per Mn or Ni atom, are from rougher runs with fewer k-points, on the structure relaxed from parallel spins. With the two compared states relaxed and with the full k-points, the best other state of short period (spins opposed in none of the pairs at 3.88 Å, all at 6.15 Å and all at 7.22 Å) lies 26 meV per Mn or Ni atom higher. An order that turns over less often, as with two layers up and two down, or unevenly, as with one spin in four, lies closer to parallel spins, at +12.8 meV per Mn or Ni atom with the full k-points, but isn't counted as the best other state. The list leaves out further states, from +33 up."]}}